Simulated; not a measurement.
{"formula": "Zr2RuAl3", "space_group": "P6_3/mmc", "property": "surface energy and work function", "of": {"face": "(1 0 -1 1)", "termination": "half a plane of Ru, with 2 Al at 0.34 Å beneath it as cut"}, "method": {"name": "r²SCAN on a slab", "program": "dft", "known_error": "In our r²SCAN tests on four faces of Fe and Ni, work functions were 0.25 to 1.0 eV too low, and Fe's mean surface energy matched measurement; other magnets' are untested."}, "notes": ["The slab was started in the crystal's magnetic order, and no other was tried at the face.", "The surface stress is rough: in our test on one face of a metal, it went from 0.8 to 1.9 N/m with the mesh and the thickness.", "The cut leaves half of one plane on each side, and a face that ends in a whole plane can have very different values.", "The slab is bare and stoichiometric. A learned potential (PET-OMat) chose its cut and starting positions, from which r²SCAN relaxed it. A reconstruction may have been missed, and no other thickness was tried."], "caution": "The crystal's structure or ground state is in some doubt; see the notes after the results.", "values": {"surface_energy_J_per_m2": 2.05, "work_function_eV": 4.03, "tensile_surface_stress_averaged_over_directions_N_per_m": 2.4, "outer_atoms_move_out_from_slab_middle_A": {"Ru": -0.51}}, "structure": {"cell": {"a": 5.289, "c": 8.471}, "sites": [["Zr", "4f", "1/3", "2/3", 0.0565], ["Ru", "2a", 0, 0, 0], ["Al", "6h", 0.8341, 0.6682, 0.25]], "relaxed_in": "r²SCAN", "starting_structure": "a calculated one, made by putting other elements into a structure from the Materials Project or the Crystallography Open Database and relaxing it with the learned potential PET-OMat", "slab": {"atoms": 72, "thickness_A": 12.1, "surface_cell": {"a": 9.99, "b": 10.58, "gamma": 105.4}}}, "ground_state": {"method": "r²SCAN", "program": "dft", "energy_above_hull_meV_per_atom": 3, "magnetic_order": "ferromagnetic"}, "notes_on_the_results": {"notes": ["The cut breaks 27.5 Zr–Al (3.02 to 3.11 Å), 9.8 Zr–Ru (3.09 Å), 7.9 Al–Al (2.66 Å), 5.9 Ru–Al (2.61 Å) and 5.9 Zr–Zr (3.20 Å) bonds per nm², for the two new faces together.", "Another cut of this face gives 1.96 J/m², as the mean of its two sides.", "Another cut of this face gives 2.06 J/m², as the mean of its two sides.", "The remaining notes are on the crystal's structure and ground state.", "DFT often gives a metal weak moments that the real one lacks, so this one's may not be real."]}, "run_times": {"this_property": ["The learned potential PET-OMat, first guess at the structure, which DFT may not use (12 atoms): 12 s on 4 vCPUs (AMD EPYC).", "The learned potential PET-OMat, screening and relaxations of candidate slabs, 3 runs (at most 96 atoms): from 41 s (1 face) to 3.0 min (12 faces) on 16 vCPUs (AMD EPYC), summing to 5.0 min.", "r²SCAN relaxation in a fixed cell (36 atoms, 35 k-points, spin-polarised, cell with vacuum, 5 steps): 6 s on one H100 GPU.", "r²SCAN relaxation in a fixed cell, 5 runs (spin-polarised, cell with vacuum): from 75 s (24 atoms, 49 k-points, 8 steps) to 6.0 min (72 atoms, 16 k-points, 5 steps) on 16 vCPUs (AMD EPYC), summing to 16 min.", "r²SCAN single point, 2 runs (spin-polarised): 3.0 min (36 atoms, 77 k-points, cell with vacuum) and 5.6 min (12 atoms, 1,155 k-points) on 4 vCPUs.", "r²SCAN single point, 7 runs (spin-polarised): from 15 s (12 atoms, 968 k-points) to 5.4 min (72 atoms, 36 k-points, cell with vacuum) on 16 vCPUs, summing to 18 min.", "Together these used 11 vCPU-hours and 6 s of an H100.", "These runs were for 5 cuts of its faces together."]}}